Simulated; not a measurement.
{"material": "amorphous Co₈₅Hf₁₅", "nominal_atomic_percent": {"Co": 85.0, "Hf": 15.0}, "how_its_cells_were_made": "The learned potential PET-OMat-S 1.0 cooled 4 melts of about 100 atoms (starting temperature 1900 to 2000 K) at 15 to 16 K/ps, with its pressure corrected to DFT's, to 45% of their starting temperature, and then to 300 K in a few ps. VASP, in r²SCAN at one k-point, with collinear spin from a ferromagnetic start, then relaxed each glass's atoms and volume at 0 K. So fast a quench leaves more disorder than a real glass has, and the composition may really crystallise or unmix.", "cell": "Number 1 of 4. One cell's values scatter about the glass's.", "atoms_in_the_cell": {"Co": 84, "Hf": 15}, "structure": {"method": "A learned potential's quench, relaxed in r²SCAN by VASP.", "cubic_cell_side_angstrom": 10.695, "positions_angstrom": {"Co": [[0.9, 8.15, 6.61], [8.92, 1.11, 10.5], [7.11, 9.39, 0.35], [6.3, 6.86, 2.75], [4.75, 2.14, 4.38], [5.67, 5.02, 9.75], [5.72, 4.96, 7.27], [0.25, 5.49, 6.88], [2.52, 1.91, 5.06], [6.46, 4.83, 1.41], [7.44, 3.87, 8.42], [7.97, 7.44, 4.78], [10.69, 7.4, 0.72], [9.48, 0.77, 2.06], [0.26, 1.84, 5.87], [8.57, 3.24, 1.33], [3.65, 1.8, 2.39], [0.88, 10.4, 4.88], [6.18, 7.12, 0.1], [9.48, 5.47, 8.7], [1.77, 4.14, 1.0], [10.04, 10.5, 6.83], [9.29, 3.36, 9.7], [6.14, 2.64, 2.38], [4.79, 6.93, 8.66], [3.05, 8.59, 5.7], [9.94, 3.44, 7.37], [0.63, 9.58, 2.36], [5.06, 4.58, 3.23], [6.74, 3.56, 4.73], [6.02, 5.93, 4.88], [3.94, 2.21, 6.91], [10.25, 6.47, 4.94], [8.04, 5.24, 10.58], [3.73, 6.88, 3.78], [2.84, 10.49, 1.25], [2.99, 2.28, 9.02], [4.95, 8.55, 2.06], [8.29, 1.67, 8.24], [8.47, 2.07, 5.94], [6.52, 7.38, 6.77], [4.29, 6.13, 1.57], [2.32, 6.14, 7.65], [9.68, 3.67, 4.8], [8.79, 10.03, 9.04], [4.81, 1.1, 0.26], [2.78, 3.85, 3.11], [6.67, 0.52, 9.51], [4.25, 6.8, 6.42], [7.26, 6.36, 8.68], [2.5, 0.05, 9.57], [9.47, 9.43, 0.72], [2.03, 6.28, 5.33], [0.03, 2.59, 0.64], [2.65, 8.39, 8.41], [9.9, 7.73, 2.89], [6.76, 8.73, 8.77], [5.4, 0.08, 2.46], [2.68, 8.11, 1.92], [9.35, 0.48, 4.45], [4.71, 0.41, 8.34], [8.84, 7.65, 9.88], [6.86, 2.81, 10.53], [0.34, 9.43, 8.78], [8.16, 7.27, 1.39], [1.17, 4.11, 4.91], [6.23, 2.28, 6.62], [5.35, 2.71, 8.8], [2.21, 1.89, 0.43], [9.74, 8.94, 4.96], [10.61, 3.92, 2.64], [7.21, 0.91, 1.3], [10.35, 5.16, 0.41], [1.09, 4.27, 9.27], [4.73, 0.22, 5.75], [4.76, 9.02, 7.33], [0.51, 7.02, 8.98], [6.74, 0.92, 4.3], [1.58, 8.84, 10.67], [1.25, 8.16, 4.17], [1.8, 3.3, 7.12], [0.53, 0.24, 0.37], [3.67, 4.48, 8.43], [8.4, 2.37, 3.42]], "Hf": [[0.32, 1.56, 8.77], [1.3, 6.06, 2.7], [2.67, 6.36, 10.34], [3.83, 4.39, 5.56], [2.28, 0.01, 6.97], [7.88, 9.48, 2.98], [7.32, 10.37, 6.6], [0.97, 1.64, 3.01], [8.46, 5.3, 3.09], [8.19, 5.14, 6.27], [3.13, 10.21, 3.73], [4.23, 3.61, 0.58], [5.53, 8.6, 4.7], [9.15, 7.88, 7.29], [4.48, 9.14, 10.25]]}}, "density": {"method": "The volume that VASP's r²SCAN gave after the learned potential's quench.", "known_error": "Against 31 measured amorphous metals it was 3% high on average, and its root-mean-square error in a change was 9%.", "g_per_cm3": 10.4}}